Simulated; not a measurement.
{"formula": "NiCuAuZn", "space_group": "Pmmm", "property": "phonon-limited electrical resistivity", "method": {"name": "Harmonic phonons and their coupling to the electrons by linear response in r²SCAN, without spin–orbit coupling, and then the Boltzmann equation, whose result our own script scales to the converged plasma energy", "program": "dft", "known_error": "In our tests it gave 0.35 to 1.6 times the measured resistivities of 37 compounds, and typically 0.85 times."}, "notes": ["Cu and Au are ordered here on sites with like surroundings, over which a real sample may mix them at random. The resistivity is the ordered model's. Scattering by disorder is left out, and can far outweigh the phonons', so the disordered alloy's may be many times higher.", "The mesh of phonons stands for a supercell 11 Å wide. The electrons' smearing of 0.4 eV, with which the phonons were calculated, can hide a weak charge-density wave. For the sums over the Fermi surface, the phonons and their coupling were interpolated onto a much denser mesh.", "The resistivity that is given without an axis is the inverse of the conductivity's mean over directions, the mean free path is a mean too, and the plasma energy a root mean square.", "Spin–orbit coupling is left out, which may matter with Au.", "In our tests on 20 superconductors, λ in r²SCAN was typically 1.5 times the value inferred from experiment."], "caution": "Some of these results are doubtful; see the notes after them.", "structure": {"cell": {"a": 3.686, "b": 3.716, "c": 3.827}, "sites": [["Ni", "1a", 0, 0, 0], ["Cu", "1d", 0.5, 0, 0.5], ["Au", "1g", 0, 0.5, 0.5], ["Zn", "1f", 0.5, 0.5, 0]], "relaxed_in": "r²SCAN", "starting_structure": "a calculated one from the Alexandria database"}, "values": {"resistivity_300K_microohm_cm": 5.4, "resistivity_by_axis_300K_microohm_cm": {"a": 4.1, "b": 4.8, "c": 9.7}, "resistivity_rise_300K_percent_per_K": 0.35, "resistivity_77K_microohm_cm": 0.95, "resistivity_of_8nm_wire_along_best_of_three_axes_300K_microohm_cm": 17, "current_weighted_mean_free_path_300K_nm": 26, "drude_lifetime_300K_fs": 30, "electronic_thermal_conductivity_by_wiedemann_franz_300K_W_per_m_K": 140, "plasma_energy_eV": 5.4, "plasma_energy_by_axis_eV": {"a": 6.2, "b": 5.8, "c": 4.1}, "root_mean_square_fermi_speed_1e6_m_per_s": 0.79, "states_of_both_spins_at_fermi_level_per_eV_per_atom": 0.24, "electron_phonon_coupling_lambda": 0.13, "transport_electron_phonon_coupling": 0.15, "phonon_energy_below_which_half_of_the_transport_coupling_lies_meV": 13, "phonon_energy_below_which_half_of_the_resistivity_at_77K_lies_meV": 12}, "ground_state": {"method": "r²SCAN", "program": "dft", "energy_above_hull_meV_per_atom": 15, "magnetic_order": "none"}, "notes_on_the_results": {"notes": ["In μΩ cm, the resistivity is 1207 times the transport coupling, λ_tr, over the square of the plasma energy in eV, times 0.97 for how fully 300 K excites the phonons, and times 0.95 for the rest: the current favours the states that scatter least, and the bands change within kT of the Fermi level. The rise with temperature and the value at 77 K are by Ziman's formula, which at 77 K lay 10 to 80% above the full Boltzmann equation in our tests.", "The wire is a square one along a, the best of three directions at right angles, whose walls scatter every electron diffusely. Wires in other directions may differ: in our two tests on cubic metals, they gave up to 7% more in NiAl, and about twice as much in ReO₃.", "The mean free path isn't scaled to the converged plasma energy, and its convergence with the mesh for the Fermi surface wasn't checked. With an eighth of the points on the mesh for the Fermi surface, the resistivity comes out 5% lower, and changes by up to 6% along single directions, and the wire's differs by 1%. That is usually mostly the coarser mesh's own error, and no error bar. The full mesh's density of states is within 3% of the converged one. The phonons' own mesh wasn't refined. The phonons were calculated directly at none of the wavevectors that would double the primitive cell, so an instability there could be missed."]}, "run_times": {"this_property": ["r²SCAN single point (4 atoms, 180 k-points): 4 s on 4 vCPUs (Intel Xeon).", "r²SCAN relaxation (4 atoms, 686 k-points, 4 steps): 15 s on 4 vCPUs (Intel Xeon).", "r²SCAN relaxation (4 atoms, 4,056 k-points, 4 steps): 21 s on 16 vCPUs (Intel Xeon).", "r²SCAN DFPT electron–phonon coupling with its ground state, Boltzmann resistivity and Eliashberg equations (4 atoms, 9×9×9 k-mesh, 3×3×3 q-mesh, 22×22×22 fine k- and q-mesh): 38 min on 60 vCPUs (Intel Xeon).", "Together these used 38 vCPU-hours."]}}